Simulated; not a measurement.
{"title": "On Fe(110) with an adatom, one Fe atom takes 1 hfac", "sort": "ligands on a metal's adatom", "process": "A model of a step in thermal atomic layer etching. Materials and reagents are varied systematically, so this pair needn't be a known or workable etch.", "surface": "Fe(110) with an adatom. The reacting atom is the added Fe. It starts with 4 Fe as neighbours.", "notation": "Each energy is that of its equation's right side less the left, so it's negative where energy is released. What isn't in square brackets is a gas. hfac is hexafluoroacetylacetonate.", "series": [{"series": "On metals with an adatom, a metal atom takes 1 hfac", "what_changes": "the surface", "here": "Fe(110) with an adatom"}, {"series": "On Fe(110) with an adatom, one Fe atom takes 1 of an anionic ligand", "what_changes": "the ligand", "here": "hfac"}, {"series": "On Fe(110) with an adatom, one Fe atom takes one hfac after another", "what_changes": "their number", "here": 1}], "method": {"slab": "The slab was cut from the crystal at r²SCAN+rVV10's lattice, with 3 atomic layers, of which the lowest is held at the bulk's places. One further atom sits where the crystal would go on. For this record DFT relaxed all but the 25 held atoms of the slab's 76 (Fe₇₆), in a periodic cell of 14.27 by 12.36 Å at 55° (1.44 nm²) that is 25 Å high.", "dft": "Plane-wave PAW DFT in our DFT code, with a cutoff of 570 eV (around which the plane waves fade out), a 3×3 mesh of k-points centred on Γ, Gaussian smearing of 0.1 eV and a dipole correction. Each gas is one molecule in a box, at the same cutoff. Structures were converged on r²SCAN+rVV10's own forces, to 0.03 eV/Å unless a doubt says otherwise, by our optimiser, in which a learned potential only chooses the next point. Each energy is then a single point with a search for lower electronic states, magnetic ones included. That search keeps the metal's magnetic order.", "search": "Each changed surface was searched with the potential PET-MAD-S 1.6, learned from r²SCAN without spin, with D3(BJ) added, in 144 to 192 relaxations from random starts, short hot dynamics and ligands placed anew. The lowest forms were then annealed and ranked again by a second learned potential, for further starts. Only forms in which every ligand is whole and bonded to the reacting atom, and no other metal atom has moved by over 1.6 Å, were counted. Each ligand also had to be no more than 0.3 Å further from the adatom than from the terrace. Molecules' shapes and spins were searched with the learned potential OrbMol-v2. DFT relaxed the lowest one or few of each, and its own lowest is given. A lower form may exist.", "crystal": "The bulk crystal is Fe in the space group Im-3m, relaxed in r²SCAN+rVV10, with a 23×23×23 mesh of k-points."}, "known_errors": ["This sort of step hasn't been checked against measurements on surfaces.", "A search with twice the effort and another seed led DFT to a form of one of the changed surfaces over 0.1 eV lower in 11 of 46 repeated cases (by up to 1.33 eV). Those repeats were made without any deeper search. On halides, slabs with 1.5 to 2.1 times the atoms changed 12 cases' energies by 0.076 eV on average (2.1% of their mean size), and by at most 0.22. VASP, on the same structures and where it found the same total moments, changed 26 cases' energies by 0.035 eV on average (1.3% of their mean size), and by at most 0.18. A finer k-mesh changed 24 cases' energies by 0.007 eV on average (0.2% of their mean size), and by at most 0.08.", "Molecules and crystals passed our check of the changes between like cases, against measured or tabulated enthalpies, which include the vibrations that these energies lack. r²SCAN+rVV10's mean errors, with their shares of the enthalpies' mean size, were 0.17 eV (5%) for 19 sublimations of halides, 0.10 eV (9%) for 13 gaseous dimers and adducts, 0.31 eV (33%) for 9 gas reactions that each exchange two to four F for Cl (half of it from InF₃ alone) and 0.33 eV (35%) for 4 reactions that form gaseous acetylacetonates. In the first two groups its values mostly lie above the enthalpies. On r²SCAN+rVV10's structures the four shares were 4, 8, 50 and 52% in HSE06-D3(BJ); 11, 10, 39 and 46% in rev-vdW-DF2; 43, 42, 41 and 53% in RPBE; 4, 5, 35 and 24% in ωB97M-V.", "Energies are electronic ones, extrapolated to no smearing, with no zero-point, thermal or entropy terms and no spin–orbit coupling. They hold for this slab and coverage, and the slab's size wasn't varied for this case.", "These are differences between minima. No barrier was calculated, nor any decomposition of the ligands, and each gas is the one written molecule, though some would condense or form larger ones."], "values": [{"quantity": "energy to take up the last ligand from its acid", "definition": "[the starting surface] + Hhfac → [the surface with 1 hfac on its Fe atom] + 0.5 H₂", "eV": {"r²SCAN+rVV10": -3.06, "rev-vdW-DF2": -2.5, "RPBE": -0.42}}, {"quantity": "energy for the atom to leave with its ligands", "definition": "[the surface with 1 hfac on its Fe atom] → [the surface without its Fe atom] + Fe(hfac)", "eV": {"r²SCAN+rVV10": 5.22, "rev-vdW-DF2": 4.52, "RPBE": 2.19}, "agreement": "The 2 methods with dispersion agree on the sign, and span 0.70 eV, or 13% of r²SCAN+rVV10's value. RPBE, without dispersion, has the same sign as r²SCAN+rVV10."}, {"quantity": "energy of the whole removal from this site", "definition": "[the starting surface] + Hhfac → [the surface without its Fe atom] + Fe(hfac) + 0.5 H₂", "eV": {"r²SCAN+rVV10": 2.15, "rev-vdW-DF2": 2.02, "RPBE": 1.76}, "agreement": "The 2 methods with dispersion agree on the sign, and span 0.13 eV, or 6% of r²SCAN+rVV10's value. RPBE, without dispersion, has the same sign as r²SCAN+rVV10."}, {"quantity": "energy of the whole removal from the bulk crystal", "definition": "[one Fe atom's share of the bulk crystal] + Hhfac → Fe(hfac) + 0.5 H₂", "eV": {"r²SCAN+rVV10": 2.74, "rev-vdW-DF2": 2.86, "RPBE": 2.45}, "agreement": "The 2 methods with dispersion agree on the sign, and span 0.12 eV, or 4% of r²SCAN+rVV10's value. RPBE, without dispersion, has the same sign as r²SCAN+rVV10."}], "notes": ["In the surface with 1 hfac on its Fe atom one hfac has a Bader charge of -2.0, so the surface has reduced it, and it's no longer a plain singly charged anion.", "For Fe(hfac), a form whose total moment is 2 μB larger lies only 0.14 eV higher in r²SCAN+rVV10. The other methods didn't calculate it."], "states": {"about": "All of these are r²SCAN+rVV10's, unless a key names another method. An atom's number is its place in the cell, and a bonded neighbour is any atom within about 1.3 times the sum of the covalent radii. Atoms' moments are Hirshfeld's. Where a molecule has no bound empty level, its LUMO is a state of its box. A d band's centre is taken from 10 eV below the Fermi level to 5 eV above. The dipole is the whole cell's, and is positive where its positive end is on top. Numbers differ from state to state. Positions are those of the reacting atom, its ligands and their bonded neighbours, or of the atoms around a vacancy, with the vacuum along +z.", "each": [{"state": "the starting surface", "formula": "Fe₇₆", "bonded_neighbours_Å": {"Fe76": "Fe63 2.33, Fe64 2.33, Fe59 2.61, Fe68 2.61"}, "bonds_that_tie_it_to_the_surface_Å": {"Fe76": [2.33, 2.33, 2.61, 2.61]}, "bader_charges_e": {"Fe76": 0.1}, "moments_muB": {"cell": 213.09, "Fe76": 3.38}, "work_function_eV": 4.7, "d_band_centres_from_the_fermi_level_eV": {"Fe76": -1.51}, "cell's_moment_by_method_muB": {"r²SCAN+rVV10": 213.1, "rev-vdW-DF2": 197.6, "RPBE": 199.4}, "dipole_e_Å": 0.22, "positions_Å": "Fe59 9.99 2.06 10.01; Fe63 8.53 4.04 9.91; Fe64 11.45 4.04 9.91; Fe68 9.99 6.02 10.01; Fe76 9.99 4.03 11.72"}, {"state": "the surface with 1 hfac on its Fe atom", "formula": "Fe₇₆C₅HO₂F₆", "other_starts_relaxed_by_dft_lie_higher_by_eV": [0.0, 0.19, 0.22, 0.22], "bonded_neighbours_Å": {"Fe76": "O77 1.98, Fe64 2.28, Fe68 2.40, Fe63 2.68"}, "bonds_that_tie_it_to_the_surface_Å": {"Fe76": [2.28, 2.4, 2.68]}, "ligands'_bonds_to_metal_atoms_Å": ["hfac: O77–Fe59 2.18, O77–Fe63 2.07, O77–Fe76 1.98, C78–Fe58 2.09, C83–Fe54 2.23, C83–Fe58 2.24, C84–Fe54 1.99, O89–Fe55 1.98, O89–Fe59 2.06"], "rise_from_its_starting_place_Å": 0.07, "bader_charges_e": {"Fe76": 0.47, "O77": -1.21, "O89": -1.16, "sum over the ligands": -2.02}, "moments_muB": {"cell": 211.82, "Fe76": 3.36, "O77": 0.13, "O89": 0.11}, "work_function_eV": 4.8, "d_band_centres_from_the_fermi_level_eV": {"Fe76": -1.54}, "cell's_moment_by_method_muB": {"r²SCAN+rVV10": 211.8, "rev-vdW-DF2": 196.6, "RPBE": 198.3}, "dipole_e_Å": 0.15, "positions_Å": "Fe54 8.41 -0.02 10.01; Fe55 11.46 0.01 10.09; Fe58 7.07 2.04 10.08; Fe59 10.14 2.14 10.10; Fe63 8.55 4.05 10.03; Fe64 11.53 4.09 9.83; Fe68 9.98 6.08 9.96; Fe76 10.49 4.62 11.79; O77 9.17 3.15 11.78; C78 7.94 2.53 11.92; C79 7.15 3.17 13.04; F80 7.81 3.07 14.21; F81 6.96 4.49 12.82; F82 5.95 2.61 13.21; C83 7.92 1.06 11.90; C84 9.09 0.18 11.87; C85 9.16 -0.89 12.94; F86 7.97 -1.48 13.15; F87 10.04 -1.87 12.59; F88 9.59 -0.40 14.11; O89 10.32 0.69 11.55; H90 7.08 0.63 12.44"}, {"state": "Hhfac", "formula": "C₅H₂O₂F₆", "bonded_neighbours_Å": {"H1": "O14 1.01"}, "bader_charges_e": {"H1": 0.65, "O14": -1.16}}, {"state": "H₂", "formula": "H₂", "bonded_neighbours_Å": {"H1": "H2 0.74"}, "bader_charges_e": {"H1": 0.0, "H2": 0.0}}, {"state": "the surface without its Fe atom", "formula": "Fe₇₅", "other_starts_relaxed_by_dft_lie_higher_by_eV": [0.0, 0.0, 0.0], "moments_muB": {"cell": 209.74}, "work_function_eV": 4.97, "dipole_e_Å": 0.0}, {"state": "Fe(hfac)", "formula": "FeC₅HO₂F₆", "other_starts_relaxed_by_dft_lie_higher_by_eV": [0.0, 0.0, 0.1, 0.14, 0.14], "bonded_neighbours_Å": {"Fe1": "O2 1.84, O14 1.84"}, "bader_charges_e": {"Fe1": 1.09, "O2": -1.18, "O14": -1.18}, "moments_muB": {"molecule": 3.0, "Fe1": 3.25, "C3": -0.17, "C9": -0.17}, "homo_lumo_gap_eV": {"r²SCAN+rVV10": 1.39}, "positions_Å": "Fe1 6.13 9.58 10.59; O2 6.21 10.82 9.23; C3 7.13 10.57 8.35; C4 7.17 11.61 7.25; F5 8.11 11.36 6.33; F6 5.99 11.68 6.61; F7 7.41 12.83 7.76; C8 8.03 9.50 8.33; C9 8.12 8.46 9.26; C10 9.16 7.38 9.08; F11 8.57 6.17 8.99; F12 9.99 7.33 10.14; F13 9.91 7.55 7.98; O14 7.40 8.29 10.33; H15 8.72 9.47 7.50"}]}, "run_times": ["r²SCAN+rVV10 relaxation in our DFT code, with the learned potential PET-OMat choosing the steps, 5 runs (75 to 76 atoms): 467 to 2,136 s each on 32 vCPUs (AMD EPYC, Intel Xeon).", "r²SCAN+rVV10 single point in our DFT code, with a search for lower electronic states, 10 runs (75 to 90 atoms): 394 to 1,190 s each on 32 vCPUs (AMD EPYC, AMD EPYC 9755, Intel Xeon).", "rev-vdW-DF2 single point in our DFT code, with a search for lower electronic states, 3 runs (75 to 90 atoms): 287 to 463 s each on 32 vCPUs (AMD EPYC, Intel Xeon).", "RPBE single point in our DFT code, with a search for lower electronic states, 3 runs (75 to 90 atoms): 270 to 364 s each on 32 vCPUs (AMD EPYC, Intel Xeon).", "search for low forms with the learned potential PET-MAD and D3(BJ), 2 runs (75 to 90 atoms): 1,671 to 2,132 s each on 16 vCPUs (AMD EPYC).", "r²SCAN+rVV10 relaxation in our DFT code, with the learned potential PET-MAD choosing the steps, 5 runs (90 atoms): 1,580 to 2,816 s each on 32 vCPUs (AMD EPYC, Intel Xeon).", "anneals by molecular dynamics, and relaxations with a learned potential, and not DFT, 2 runs (75 to 90 atoms): 36 to 92 s each on one shared H100.", "search for a molecule's low forms with the learned potential OrbMol-v2, 3 runs (2 to 15 atoms): 16 to 164 s each on 8 vCPUs (AMD EPYC).", "r²SCAN+rVV10 relaxation of a molecule in our DFT code, with the learned potential OrbMol-v2 choosing the steps, 8 runs (2 to 15 atoms): 10 to 702 s each on 16 vCPUs (AMD EPYC, Intel Xeon).", "r²SCAN+rVV10 single point of a molecule in our DFT code, with a search for lower electronic states, 7 runs (15 atoms): 29 to 477 s each on 16 vCPUs (AMD EPYC, Intel Xeon, Intel Xeon 6975P-C, Intel Xeon Platinum 8488C).", "rev-vdW-DF2 single point of a molecule in our DFT code, with a search for lower electronic states, 2 runs (15 atoms): 20 to 104 s each on 16 vCPUs (AMD EPYC, Intel Xeon).", "RPBE single point of a molecule in our DFT code, with a search for lower electronic states, 2 runs (15 atoms): 13 to 75 s each on 16 vCPUs (AMD EPYC, Intel Xeon).", "r²SCAN+rVV10 single point of a molecule in our DFT code, with a search for lower electronic states (2 atoms): 37 s on 8 vCPUs (AMD EPYC).", "rev-vdW-DF2 single point of a molecule in our DFT code, with a search for lower electronic states (2 atoms): 16 s on 8 vCPUs (AMD EPYC).", "RPBE single point of a molecule in our DFT code, with a search for lower electronic states (2 atoms): 8 s on 8 vCPUs (AMD EPYC).", "r²SCAN+rVV10 single point of the bulk crystal in our DFT code, with a search for lower electronic states (1 atoms): 4 s on 16 vCPUs (AMD EPYC).", "rev-vdW-DF2 single point of the bulk crystal in our DFT code, with a search for lower electronic states (1 atoms): 6 s on 16 vCPUs (AMD EPYC).", "RPBE single point of the bulk crystal in our DFT code, with a search for lower electronic states (1 atoms): 4 s on 16 vCPUs (AMD EPYC)."]}